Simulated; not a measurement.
{"formula": "SrMoO3(HAsO4)·H2O", "space_group": "C2/c", "property": "band gap", "method": {"name": "HSE06, without phonons or spin–orbit coupling, but for the values that name the coupling", "program": "dft"}, "notes": ["Coordinates of k are in the reciprocal axes of the conventional cell."], "caution": "The crystal's structure or ground state is in some doubt; see the notes after the results.", "structure": {"cell": {"a": 15.667, "b": 9.981, "c": 9.781, "beta": 116.8}, "sites": [["Sr", "8f", 0.0947, 0.2163, 0.1214], ["Mo", "8f", 0.1473, 0.3956, 0.7683], ["H", "8f", 0.0672, 0.1386, 0.6683], ["H", "8f", 0.1187, 0.2668, 0.4558], ["H", "8f", 0.1306, 0.1139, 0.4606], ["As", "8f", 0.2049, 0.0671, 0.8529], ["O", "8f", 0.0594, 0.3093, 0.6111], ["O", "8f", 0.0859, 0.0468, 0.7088], ["O", "8f", 0.0936, 0.1871, 0.3939], ["O", "8f", 0.124, 0.3435, 0.9175], ["O", "8f", 0.113, 0.4376, 0.2421], ["O", "8f", 0.2006, 0.0551, 1.0213], ["O", "8f", 0.2357, 0.2113, 0.8006], ["O", "8f", 0.2562, 0.0721, 0.3267]], "relaxed_in": "r²SCAN", "starting_structure": "a calculated one from the Materials Project"}, "values": {"band_gap_eV": 4.78, "gap_type": "direct", "valence_top_at": "Γ", "conduction_bottom_at": "Γ", "least_direct_gap_eV": 4.78, "band_gap_with_spin_orbit_eV": 4.78}, "ground_state": {"method": "r²SCAN", "program": "dft", "energy_above_hull_meV_per_atom": 44, "band_gap_eV": 3.7, "magnetic_order": "none"}, "notes_on_the_results": {"notes": ["The valence bands are as high at the zone-boundary point k = (0.5, 0.5, −0.5), to within 0.01 eV.", "Spin–orbit coupling doesn't change the gap in r²SCAN on this structure, and so is taken not to change HSE06's.", "The remaining notes are on the crystal's structure and ground state.", "The crystal's relaxation moved far from the starting structure."], "on_the_method": {"known_error": "In our tests on 35 oxides of early transition metals to which it gave over 4 eV, HSE06's gap was always wider than the measured one, mostly an edge of absorption, by 1.0 eV on average."}}, "run_times": {"this_property": ["HSE06 single point with band energies (56 atoms, 8 k-points, bands at 2 k-points): 53 s on 16 vCPUs (AMD EPYC).", "r²SCAN+SOC single point with band energies (56 atoms, 18 k-points, with a search for the band edges over many further k-points): 42 s on 16 vCPUs (AMD EPYC).", "Together these used 25 vCPU-minutes.", "Of these, the runs added for a study of the band edges with spin–orbit coupling (methods run: r²SCAN+SOC) used 11 vCPU-minutes.", "A calculation may also rest on runs that weren't added for it."]}}